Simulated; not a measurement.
{"formula": "GeSe", "space_group": "Pnma", "property": "band gap", "method": {"name": "HSE06, without phonons or spin–orbit coupling, but for the values that name the coupling", "program": "dft", "known_error": "In our tests on 150 semiconductors to which it gave 1 to 4 eV, HSE06 missed the measured gap by 0.3 eV on average, and was up to about 1 eV too narrow in ionic ones."}, "notes": ["The remaining notes are on the crystal's structure and ground state.", "A real form can lie above another if it is made at high pressure or temperature. DFT can also misrank two forms, as r²SCAN puts rutile above anatase, and hcp Co above bcc."], "structure": {"cell": {"a": 10.957, "b": 3.798, "c": 4.547}, "sites": [["Ge", "4c", 0.1242, 0.25, 0.1164], ["Se", "4c", 0.3518, 0.25, 0.9896]], "relaxed_in": "r²SCAN+rVV10", "starting_structure": "a measured one from the Crystallography Open Database"}, "values": {"band_gap_eV": 1.36, "gap_type": "direct", "valence_top_at": "Γ", "conduction_bottom_at": "Γ", "least_direct_gap_eV": 1.36, "band_gap_with_spin_orbit_eV": 1.34}, "measured": ["The measured band gap is about 1.13 eV, an indirect gap, at room temperature, from a Tauc plot of absorption, on a single crystal, taken here to be of the form with space group Pnma (Lin et al., 2026).", "A measured gap includes the effects of vibrations and of spin–orbit coupling, which usually narrow it, and an optical one is lower again by the exciton's binding. Where the gap is indirect, a value that isn't said to be direct or indirect may be the lowest direct gap.", "Measured: band gap 1.14 eV (orthorhombic, single crystal).", "Measured: band gap 1.16 eV (orthorhombic).", "Measured: band gap 1.0 eV (single crystal, optical absorption).", "Measured: smallest direct gap 1.21 eV (orthorhombic layered, 300 K, photoreflectance).", "Measured: smallest direct gap 1.15 eV (single crystal, room-temperature absorption)."], "ground_state": {"method": "r²SCAN+rVV10", "program": "dft", "energy_above_hull_meV_per_atom": 29, "band_gap_eV": 1.03, "magnetic_order": "none"}, "notes_on_the_results": {"notes": ["The gap with spin–orbit coupling is HSE06's, less the 0.02 eV that the coupling takes from the gap in r²SCAN on this structure.", "The remaining notes are on the crystal's structure and ground state.", "The crystal lies 29 meV per atom above another structure of this formula, one from Alexandria in space group R-3m."]}, "run_times": {"this_property": ["HSE06 single point with band energies (8 atoms, 108 k-points, bands at 3 k-points): 1.8 min on 16 vCPUs (AMD EPYC).", "r²SCAN single point, 2 runs (8 atoms): 7 s (60 k-points) and 16 s (210 k-points) on 4 vCPUs (Intel Xeon).", "r²SCAN single point with band energies, 2 runs (8 atoms, 60 k-points): 18 s (bands at 11 k-points) and 35 s (bands at 84 k-points) on 4 vCPUs (Intel Xeon).", "r²SCAN+SOC single point with band energies (8 atoms, 60 k-points, with a search for the band edges): 5.0 min on 16 vCPUs (AMD EPYC).", "Together these used 1.9 vCPU-hours.", "Of these, the runs added for a study of the band edges with spin–orbit coupling used 85 vCPU-minutes."]}}